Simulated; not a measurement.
{"formula": "LaPdGe", "space_group": "P-6m2", "property": "relaxed structure and formation energy", "method": {"name": "r²SCAN", "program": "dft", "known_error": "On alloys and other crystals with few anions or none in our tests, it missed measured formation enthalpies by 0.05 eV per atom and volumes by 1.5% on average. Its competing phases and elements may have used any of our builds. Put on one zero, their energies agreed within 0.13 meV per atom in nine of ten, but about one magnetic run in fifty ended in another state."}, "notes": ["DFT took every step of the relaxation. No distortion of lower symmetry was looked for, except any that an order of spins or orbitals brings, so the crystal may be unstable against one.", "The hull is built from a list of measured and predicted phases of these elements, in the same method. Most of those were relaxed by a learned potential and then loosely by DFT, which in a few left the potential's cell as it was.", "In our tests the cohesive energies of 22 transition metals missed by 0.4 eV per atom on average, and a compound carries its elements' errors in proportion.", "The states at the Fermi level are averaged over about 0.1 eV.", "A label such as La1 counts that element's sites, in the structure's order.", "The formation energy is relative to double hcp La, fcc Pd (ferromagnetic in r²SCAN, unlike the real metal; the moments lower that metal by about 10 meV per Pd atom) and diamond Ge."], "caution": "Some of these results are doubtful; see the notes after them.", "values": {"formation_energy_eV_per_atom": -0.995, "energy_above_hull_meV_per_atom": 24, "cohesive_energy_eV_per_atom": 4.97, "band_gap_eV": 0.0, "states_at_fermi_level_per_eV_per_atom": 0.38, "unenhanced_sommerfeld_coefficient_mJ_per_K2_per_mol_of_atoms": 0.88, "density_g_per_cm3": 7.78, "volume_Å3_per_atom": 22.62, "magnetic_order": "none", "dimensions_of_bonding": 3, "is_polar": false, "nearest_neighbours_Å": {"Pd–Ge": 2.58, "La–Ge": 3.14, "La–Pd": 3.17}, "neighbours": {"La1": "6 Ge at 3.14 Å, 6 Pd at 3.30 Å and 2 La at 3.92 Å", "La2": "6 Pd (3 at 3.17 and 3 at 3.25 Å), 6 Ge (3 at 3.25 and 3 at 3.34 Å) and 2 La at 3.92 and 3.96 Å", "Pd1": "3 Ge at 2.58 Å and 6 La at 3.25 Å", "Pd2": "3 Ge at 2.59 Å and 6 La (3 at 3.17 and 3 at 3.30 Å)", "Ge1": "3 Pd at 2.58 Å and 6 La at 3.25 Å", "Ge2": "3 Pd at 2.59 Å and 6 La (3 at 3.14 and 3 at 3.34 Å)"}, "shortest_distances_of_other_pairs_Å": {"Ge–Ge": 3.58}, "lowest_mixture_of_other_formulas": [{"formula": "La3Pd2Ge3", "space_group": "Cmcm", "share_of_atoms": 0.638, "formation_energy_eV_per_atom": -1.009, "structure_is_from": "Alexandria"}, {"formula": "La3Pd4Ge4", "space_group": "Immm", "share_of_atoms": 0.239, "formation_energy_eV_per_atom": -0.966, "structure_is_from": "the Materials Project"}, {"formula": "La4Pd12Ge", "space_group": "Im-3m", "share_of_atoms": 0.123, "formation_energy_eV_per_atom": -0.857, "structure_is_by_analogy": true}], "energy_above_that_mixture_meV_per_atom": -15}, "structure": {"cell": {"a": 4.463, "c": 11.802}, "sites": [["La", "1a", 0, 0, 0], ["La", "2g", 0, 0, 0.3323], ["Pd", "1d", "1/3", "2/3", 0.5], ["Pd", "2i", "2/3", "1/3", 0.1753], ["Ge", "1f", "2/3", "1/3", 0.5], ["Ge", "2h", "1/3", "2/3", 0.1516]], "relaxed_in": "r²SCAN", "before_relaxation": {"source": "a calculated one from the Alexandria database", "space_group": "P-6m2", "cell": {"a": 4.506, "c": 11.6}, "sites": [["La", "1a", 0, 0, 0], ["La", "2g", 0, 0, 0.332], ["Pd", "1d", "1/3", "2/3", 0.5], ["Pd", "2i", "2/3", "1/3", 0.1755], ["Ge", "1f", "2/3", "1/3", 0.5], ["Ge", "2h", "1/3", "2/3", 0.1486]]}}, "notes_on_the_results": {"notes": ["Started from a learned potential's guess instead, DFT relaxes the crystal into another form, which isn't clearly lower.", "The crystal lies 24 meV per atom above another structure of this formula, one built by analogy with a form of PrPdGe, in space group Pnma. That structure has a formation energy of −1.019 eV per atom and 22.0 Å³ per atom, and is listed with 36 atoms in its primitive cell. On its own mesh of k-points, that structure's gap is zero in r²SCAN.", "No lower state came from starting with parallel or opposed spins."]}, "run_times": {"relaxation_and_ground_state": ["The learned potential PET-MAD, first guess at the structure, which DFT may not use (9 atoms): 15 s on 4 vCPUs (Intel Xeon).", "r²SCAN single point, 17 runs (9 atoms): from 13 s (192 k-points, light settings) to 34 s (192 k-points, spin-polarised, light settings) on 4 vCPUs (Intel Xeon), summing to 7.1 min.", "r²SCAN single point, 6 runs (18 atoms, spin-polarised, light settings): from 21 s (128 k-points) to 48 s (96 k-points) on 16 vCPUs (Intel Xeon), summing to 3.4 min.", "r²SCAN relaxation, 2 runs (9 atoms): 16 s (108 k-points, 3 steps) and 39 s (243 k-points, 6 steps) on 4 vCPUs (Intel Xeon).", "r²SCAN relaxation, 2 runs (9 atoms): 24 s (324 k-points, 6 steps) and 33 s (484 k-points, 7 steps) on 16 vCPUs (Intel Xeon).", "r²SCAN single point with band energies (9 atoms, 324 k-points, bands at 120 k-points): 19 s on 16 vCPUs (Intel Xeon).", "Together these used 1.8 vCPU-hours."]}}